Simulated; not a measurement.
{"formula": "ZrAuIn", "space_group": "F-43m", "property": "surface energy and band edges", "of": {"face": "(3 1 1)", "terminations": ["In, with Zr at 0.97 Å beneath it as cut", "Au, with Zr at 0.49 Å beneath it as cut"]}, "method": {"name": "r²SCAN on a slab, with HSE06 for the band edges that are marked so", "program": "dft", "known_error": "In our tests on ten faces, ionisation energies were on average 0.4 eV off in HSE06 and 0.8 in r²SCAN, and up to 1.1 and 1.7 too low (MgO), and seven faces' affinities 0.3 and 0.4 eV off on average, and up to 0.9 and 1.2; the surface energy is untested."}, "notes": ["The band edges given are the crystal's own.", "The surface stress is rough: in our test on one face of a metal, it went from 0.8 to 1.9 N/m with the mesh and the thickness.", "The cut breaks 14.4 Zr–In (3.23 Å), 8.7 Au–In (2.80 Å) and 8.7 Zr–Au (2.80 Å) bonds per nm², for the two new faces together.", "The slab's two sides differ, so its energy and stress are their means, and any pair of numbers is in the order of the terminations.", "The slab is bare and stoichiometric. A learned potential (PET-OMat) chose its cut and starting positions, from which r²SCAN relaxed it, with its middle held. A reconstruction may have been missed.", "The remaining notes are on the crystal's structure and ground state.", "In an intermetallic compound, boride, carbide or silicide of a transition metal, the gap in r²SCAN can be too wide as well as too narrow.", "With spin–orbit coupling a gap in r²SCAN is usually too narrow, so it needn't be nearer the real one than the gap without."], "caution": "Some of these results are doubtful; see the notes after them.", "values": {"mean_surface_energy_J_per_m2": 1.83, "ionisation_energy_eV": [4.41, 4.04], "electron_affinity_eV": [3.81, 3.44], "ionisation_energy_hse06_eV": [4.47, 3.99], "electron_affinity_hse06_eV": [3.78, 3.31], "work_function_eV": [3.94, 3.57], "mean_tensile_surface_stress_averaged_over_directions_N_per_m": 0.8, "outer_atoms_move_out_from_slab_middle_A": [{"In": -0.29}, {"Au": 0.02}]}, "structure": {"cell": {"a": 6.467}, "sites": [["Zr", "4a", 0, 0, 0], ["Au", "4c", 0.25, 0.25, 0.25], ["In", "4b", 0.5, 0.5, 0.5]], "relaxed_in": "r²SCAN", "starting_structure": "a calculated one from the Materials Project", "slab": {"atoms": 33, "thickness_A": 21.4, "surface_cell": {"a": 4.57, "b": 7.92, "gamma": 106.8}}}, "ground_state": {"method": "r²SCAN", "program": "dft", "energy_above_hull_meV_per_atom": 0, "magnetic_order": "none"}, "notes_on_the_results": {"notes": ["The slab has no gap, because its faces have states of their own or charge passes between them. Moments or a larger reconstruction could open a gap and lower the energy.", "HSE06 was run on a mesh that is coarse for a slab with no gap, so its band edges are less sure.", "The values leave out spin–orbit coupling, which takes the crystal's gap from 0.60 to 0.48 eV, and can move both band edges.", "Another cut of this face gives 1.81 J/m², as the mean of its two sides."]}, "run_times": {"this_property": ["The learned potential PET-OMat, first guess at the structure, which DFT may not use (3 atoms): 9 s on 4 vCPUs (Intel Xeon).", "The learned potential PET-OMat, screening and relaxations of candidate slabs, 4 runs (at most 128 atoms): from 26 s (1 face) to 2.4 min (8 faces) on 16 vCPUs, summing to 4.0 min.", "r²SCAN single point, 13 runs: from 9 s (3 atoms, 441 k-points) to 98 s (3 atoms, 2,856 k-points) on 4 vCPUs, summing to 12 min.", "r²SCAN single point, 17 runs: from 9 s (24 atoms, 15 k-points, cell with vacuum) to 5.8 min (48 atoms, 42 k-points, cell with vacuum) on 16 vCPUs, summing to 25 min.", "r²SCAN relaxation in a fixed cell, 12 runs (cell with vacuum): from 23 s (21 atoms, 20 k-points, 6 steps) to 4.0 min (66 atoms, 20 k-points, 5 steps) on 16 vCPUs, summing to 16 min.", "HSE06 single point with band energies (3 atoms, 6×6×6 k-mesh, bands at 1 k-point): 16 s on 16 vCPUs (AMD EPYC).", "r²SCAN single point with band energies, 2 runs (3 atoms, bands at 1 k-point): 4 s (6×6×6 k-mesh) and 5 s (7×7×7 k-mesh) on 4 vCPUs (Intel Xeon).", "HSE06 single point, 4 runs (cell with vacuum): from 72 s (24 atoms, 15 k-points) to 8.1 min (48 atoms, 9 k-points) on 16 vCPUs, summing to 13 min.", "Together these used 16 vCPU-hours.", "These runs were for 6 cuts of its faces together."]}}